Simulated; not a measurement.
{"formula": "AcVAsO6", "space_group": "P312", "property": "refractive index and optical absorption", "method": {"name": "r²SCAN+U by independent particles, moved to HSE06's gap, without excitons, local fields, phonons or spin–orbit coupling", "program": "dft", "known_error": "We have no test on magnets, and in our tests on 54 other crystals with direct gaps over 1.2 eV, it missed the refractive index measured below the gap by 3% on average."}, "notes": ["The onsets share the error of HSE06's gap. In our tests on seven magnetic oxides of Ti or V, HSE06's gap was 0.9 to 2.2 eV wider than the measured one.", "The remaining notes are on the crystal's structure and ground state.", "r²SCAN+U can choose the wrong magnetic order, or give one to a crystal that really has none.", "A U can give moments to a compound with one d electron that really has none, as it does the metal SrVO₃, and VO₂, whose ions really pair."], "caution": "Some of these results are doubtful; see the notes after them.", "structure": {"cell": {"a": 5.042, "c": 5.326}, "sites": [["Ac", "1a", 0, 0, 0], ["V", "1d", "1/3", "2/3", 0.5], ["As", "1f", "2/3", "1/3", 0.5], ["O", "6l", 0.398, 0.0133, 0.3012]], "relaxed_in": "r²SCAN+U (U = 1 eV on V)", "starting_structure": "a calculated one from the Alexandria database"}, "values": {"refractive_index_at_long_wavelengths": 1.99, "electronic_permittivity": 3.96, "refractive_index_at_589_nm": 2.03, "refractive_index_at_589_nm_by_polarisation": {"across c": 2.06, "along c": 1.99}, "birefringence_at_long_wavelengths": 0.055, "birefringence_at_589_nm": 0.067, "abbe_number": 29, "onset_of_direct_absorption_at_1_per_μm_eV": 3.25, "onset_above_band_gap_eV": 0.17, "onset_of_direct_absorption_at_10_per_μm_eV": 4.85, "direct_absorption_at_589_nm_per_μm": 0, "efficiency_of_an_ideal_solar_cell_0.5_μm_thick_by_direct_absorption_percent": 1.8}, "ground_state": {"method": "r²SCAN+U", "program": "dft", "energy_above_hull_meV_per_atom": 66, "magnetic_order": "antiferromagnetic"}, "notes_on_the_results": {"notes": ["Every transition is moved up by 1.62 eV, which makes the least direct gap 3.14 eV, as in HSE06. The band gap in HSE06 is 3.07 eV, and without phonons nothing is absorbed between the two.", "The transition across r²SCAN+U's least direct gap is forbidden or nearly so: its Kane energy 2|p|²/m is under 0.01 eV. No transition at that point up to 3.0 eV higher has a mean Kane energy of 1 eV.", "Some polarisation reaches 1 per μm at 3.18 eV, but from 4.32 to 4.73 eV none does, and only at 4.81 eV do they all. By axis, it is first reached at 3.23 eV across c and 4.81 eV along c. In between, the strongest absorption falls back to 0.00 per μm, at 4.48 eV.", "Up to 10 eV, the mean ε₂, smoothed by 0.1 eV, has peaks of 0.25 at 3.4 eV, 0.23 at 4.0 eV, 2.8 at 5.9 eV and 5.9 at 8.2 eV.", "Sunlight (AM1.5G) offers 1.5 mA/cm² above the band gap of 3.07 eV, of which a film 500 nm thick on a mirror, with no reflection at its front, absorbs 0.7 by direct transitions. With only the radiative loss of a perfect absorber with that gap, a film's efficiency would be 1.8%. That is as uncertain as the absorption near the edge.", "The shift exceeds the gap that it corrects, so the strength of the absorption near the edge is uncertain. Where that absorption is strong, the index is uncertain too, even at long wavelengths. In a magnet one shift for all transitions is crude, and those within an ion's own shell, which colour many such crystals, are missing.", "The order of its spins splits polarisations that the given structure makes alike, so the spread of the onsets is unsure, and the birefringence may owe something to that order.", "A weaker band lies below the main absorption, and the onset at 1 per μm may be either's."]}, "run_times": {"this_property": ["HSE06 single point (18 atoms, 32 k-points, spin-polarised): 52 s on 16 vCPUs (Intel Xeon).", "r²SCAN+U single point with independent-particle optics, 2 runs (18 atoms, 256 k-points, spin-polarised): 63 s (1 k-point for the optics, 60 empty bands) and 2.2 h (86 empty bands, k·p interpolation between the k-points) on 16 vCPUs (Intel Xeon).", "Together these used 36 vCPU-hours."]}}